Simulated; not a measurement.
{"material": "amorphous Ta₆₄Y₃₁Ti₅ oxide", "family": "amorphous high-κ oxides", "design": {"base": "Ta", "second": "Y", "second_percent": 31, "third": "Ti", "third_percent": 5, "fourth": null, "fourth_percent": 0, "nitrogen": 0}, "nominal_atomic_percent": {"O": 68.4, "Ta": 20.22, "Ti": 1.58, "Y": 9.79}, "method": "One cell of this glass, which learned potentials quenched from the melt and DFT then relaxed. One cell's values scatter about the glass's. Springs kept the hot anions from pairing. So fast a quench leaves more disorder than a real glass has, and the composition may really crystallise or unmix. VASP then calculated the cells in r²SCAN+rVV10 at one k-point, without spin. A learned potential proposes how the ions follow a strain or a field, and directions in which it slides are pinned. That can leave one cell's modulus a fifth too high. The moduli are Voigt's averages, an upper bound. Neighbours are counted within 1.32 times the cation's usual distance to its three nearest anions, and their means are over the cations. The mean bond length averages each kind of bond's median. The formation energy is from the elements' crystals and molecules, with no correction. The electrons' responses are plain r²SCAN's. The spectrum is of independent electrons on a finer mesh, with the empty bands raised by HSE06's shift. Tauc's line is fitted where α is 30,000 to 200,000 per cm, and no gap is given where it ends well below the cells' lowest transitions. The index is at 633 nm, from ε∞ in a finite field, with that spectrum's dispersion.", "check_against_measurements": {"summary": "Against measurements on dense films and bulk glasses of oxides and oxynitrides, this method's mean error, and its root-mean-square error in a change, were: density 1% low and 5% (45 cases); Young's modulus 18% low and 21% (29 cases); index 1% high and 3% (34 cases); dielectric constant κ 3% low and 37% (76 cases); Tauc gap 13% low and 23% (31 cases, and 1 with no value). Over amorphous materials of all sorts, they were 1% high and 2% for 50 bond lengths, and 1% high and 13% for 53 coordination numbers. No formation energy or thermal conductivity was compared.", "properties": {"density": {"bar": "met", "least_change_taken_as_resolved": "12%"}, "Young's modulus": {"bar": "missed, with an error in a change of 21% (23% among films), against a bar of 11% and 64% for predicting no change", "least_change_taken_as_resolved": "26%"}, "refractive index": {"bar": "missed, with an error in a change of 4.1% among films, against a bar of 3.5% and 19% for predicting no change", "least_change_taken_as_resolved": "7%"}, "dielectric constant κ": {"bar": "missed, with an error in a change of 37% (45% among films), against a bar of 15% and 90% for predicting no change", "least_change_taken_as_resolved": "57%"}, "Tauc gap": {"bar": "missed, with an error in a change of 23%, against a bar of 9% and 39% for predicting no change", "least_change_taken_as_resolved": "26%"}, "mean bond length": {"bar": "missed, with an error in a change of 2.7% among films, against a bar of 2% and 22% for predicting no change", "least_change_taken_as_resolved": "4%"}, "mean coordination number": {"bar": "missed, with an error in a change of 13% (15% among films), against a bar of 10% and 69% for predicting no change", "least_change_taken_as_resolved": "17%"}}}, "atoms_in_the_cell": {"O": 69, "Ta": 20, "Ti": 2, "Y": 10}, "density_g_per_cm3": 6.949, "youngs_modulus_gpa": 88.291, "mean_coordination": 5.906, "mean_bond_length_angstrom": 2.094, "formation_energy_ev_per_atom": -3.283, "bulk_modulus_gpa": 82.665, "shear_modulus_gpa": 33.393, "failures": [], "structure_from_the_learned_potential": {"cubic_cell_side_angstrom": 11.252, "positions_angstrom": {"O": [[7.911, 9.652, 1.584], [0.801, 3.702, 9.523], [1.33, 8.297, 0.301], [5.41, 5.233, 8.524], [10.407, 10.058, 0.605], [10.387, 4.193, 7.581], [8.408, 6.607, 8.319], [10.045, 1.424, 10.025], [1.616, 1.187, 0.335], [7.036, 5.389, 6.126], [1.484, 11.168, 6.542], [3.593, 6.178, 1.234], [8.018, 6.588, 0.567], [9.283, 3.84, 5.359], [3.202, 2.061, 5.678], [8.047, 9.234, 7.231], [2.304, 8.649, 6.82], [3.746, 8.302, 2.55], [9.931, 4.054, 2.793], [3.665, 4.234, 10.262], [1.246, 6.151, 8.394], [1.549, 9.34, 2.938], [5.964, 2.725, 9.949], [1.132, 4.841, 5.834], [7.75, 0.082, 3.457], [4.937, 7.795, 7.565], [2.944, 6.016, 3.704], [11.168, 0.624, 2.489], [7.521, 3.798, 2.01], [3.81, 1.549, 8.984], [5.818, 1.142, 1.2], [10.85, 9.46, 6.009], [1.336, 0.816, 9.038], [5.705, 9.805, 0.595], [4.954, 10.521, 3.231], [4.139, 9.871, 9.057], [10.386, 7.411, 9.73], [8.325, 6.185, 3.356], [6.614, 0.14, 9.168], [9.713, 6.333, 5.834], [10.422, 9.831, 8.576], [11.21, 2.865, 0.928], [5.366, 2.253, 4.048], [5.88, 4.947, 0.398], [3.015, 3.105, 2.262], [6.587, 0.187, 5.934], [0.001, 6.449, 3.403], [7.952, 8.904, 10.128], [2.787, 3.426, 7.808], [6.152, 7.398, 2.055], [0.745, 2.35, 6.917], [9.903, 9.867, 3.641], [4.104, 5.01, 6.022], [1.474, 8.942, 9.105], [0.866, 5.798, 0.299], [8.759, 1.262, 1.354], [4.144, 0.177, 6.849], [10.258, 0.962, 5.034], [5.759, 7.28, 10.494], [2.435, 0.53, 3.1], [9.016, 1.472, 7.244], [7.937, 3.95, 8.284], [3.107, 7.032, 9.802], [5.564, 5.143, 3.058], [5.541, 2.731, 7.098], [0.876, 2.806, 3.81], [8.723, 3.691, 10.882], [5.266, 7.267, 5.009], [3.13, 10.452, 0.572]], "Ta": [[9.612, 10.822, 2.049], [4.642, 3.352, 8.805], [3.266, 8.385, 8.4], [4.35, 5.888, 10.887], [5.38, 6.087, 6.623], [9.233, 3.072, 1.316], [1.083, 4.458, 7.639], [1.413, 2.05, 2.225], [10.224, 2.39, 6.215], [8.744, 5.188, 7.036], [4.597, 6.788, 3.335], [6.446, 10.923, 2.197], [3.18, 10.136, 2.372], [5.17, 1.501, 5.742], [0.907, 6.993, 10.209], [6.905, 8.272, 0.446], [0.463, 2.103, 10.301], [9.083, 8.529, 8.731], [9.893, 5.481, 4.083], [2.528, 1.337, 7.426]], "Ti": [[0.716, 9.684, 7.331], [7.177, 5.667, 2.041]], "Y": [[0.617, 10.765, 4.356], [8.044, 1.908, 9.215], [7.42, 5.262, 9.993], [5.964, 10.104, 7.6], [2.637, 3.964, 4.567], [1.024, 10.31, 10.799], [1.601, 7.085, 2.125], [5.278, 3.155, 2.046], [4.901, 0.28, 10.477], [8.729, 10.64, 5.473]]}}, "structure_relaxed_by_dft": {"cubic_cell_side_angstrom": 11.09, "positions_angstrom": {"O": [[7.484, 9.961, 1.323], [0.813, 3.688, 9.271], [0.982, 8.107, 0.278], [5.413, 5.28, 8.419], [9.82, 9.712, 0.503], [10.166, 3.98, 7.446], [8.039, 6.428, 8.163], [10.287, 1.161, 10.143], [2.339, 1.718, 0.23], [6.821, 5.285, 5.914], [1.446, 10.949, 6.383], [3.376, 5.626, 1.222], [7.81, 6.729, 0.627], [8.994, 3.695, 5.299], [3.286, 1.924, 5.373], [7.842, 8.956, 7.074], [2.306, 8.487, 6.739], [3.699, 7.934, 2.123], [10.159, 4.272, 2.819], [3.599, 4.102, 9.881], [1.069, 6.076, 8.11], [1.699, 9.053, 2.907], [6.026, 2.852, 9.714], [0.706, 4.753, 5.479], [7.733, 11.05, 3.434], [4.915, 7.802, 7.625], [2.914, 5.957, 3.735], [0.086, 0.398, 2.101], [7.641, 4.031, 1.993], [3.855, 1.633, 8.649], [5.605, 1.312, 1.085], [10.677, 9.197, 5.845], [1.495, 0.813, 8.892], [5.151, 9.814, 0.94], [4.79, 10.266, 3.379], [3.977, 9.827, 9.009], [10.01, 7.089, 9.588], [8.485, 6.218, 3.542], [6.46, 0.247, 9.256], [9.605, 6.247, 6.012], [10.173, 9.584, 8.457], [0.201, 2.795, 0.977], [5.676, 1.721, 3.671], [5.78, 4.883, 0.333], [3.166, 3.109, 2.535], [6.588, 0.088, 5.915], [0.131, 6.786, 3.598], [7.527, 8.749, 9.88], [2.709, 3.42, 7.36], [6.208, 7.535, 2.31], [0.738, 2.262, 6.68], [9.818, 9.597, 3.448], [3.921, 5.189, 6.054], [1.334, 8.759, 8.971], [0.751, 5.565, 0.263], [8.741, 1.48, 1.549], [4.133, 0.106, 6.674], [10.051, 0.821, 4.879], [5.308, 7.392, 10.626], [2.536, 0.401, 2.933], [8.963, 1.306, 7.285], [7.824, 3.779, 8.222], [2.891, 6.854, 9.689], [5.624, 5.197, 3.15], [5.527, 2.703, 6.731], [0.935, 2.545, 3.786], [8.894, 3.652, 10.733], [5.155, 7.409, 5.016], [2.663, 10.283, 0.397]], "Ta": [[9.375, 10.68, 1.991], [4.763, 3.364, 8.498], [3.177, 8.289, 8.389], [4.189, 5.705, 10.722], [5.308, 6.177, 6.578], [9.344, 3.226, 1.416], [0.959, 4.367, 7.415], [1.642, 1.955, 2.198], [10.003, 2.231, 6.093], [8.452, 4.963, 6.873], [4.555, 6.763, 3.369], [6.149, 11.088, 2.377], [3.236, 9.83, 2.105], [5.194, 1.325, 5.504], [0.739, 6.785, 10.026], [6.6, 8.335, 0.538], [0.799, 2.135, 10.211], [8.784, 8.282, 8.604], [10.194, 5.514, 4.31], [2.535, 1.306, 7.181]], "Ti": [[0.688, 9.45, 7.166], [7.324, 5.884, 2.292]], "Y": [[0.675, 10.508, 4.154], [8.095, 1.741, 9.302], [7.422, 5.126, 9.959], [5.9, 10.008, 7.699], [2.578, 3.907, 4.6], [0.518, 10.112, 10.533], [1.574, 6.881, 2.028], [5.323, 3.316, 1.962], [4.432, 0.426, 10.443], [8.613, 10.227, 5.324]]}}, "run_times": ["melt and quench on the learned potential PET-MAD-S 1.6, 6 runs (98 to 102 atoms): 4,743 to 9,169 s each on 4 vCPUs (AMD EPYC, Intel Xeon).", "r²SCAN+rVV10 relaxation in VASP, 6 runs (98 to 102 atoms): 341 to 1,419 s each on 16 vCPUs (AMD EPYC, Intel Xeon).", "r²SCAN response to a field in VASP, 4 runs (98 to 102 atoms): 1,081 to 5,008 s each on 16 vCPUs (AMD EPYC, Intel Xeon).", "r²SCAN response to a field in VASP (again, by damped steps, as the Born charges had missed their sum rule), 2 runs (101 to 102 atoms): 3,210 to 3,548 s each on 16 vCPUs (AMD EPYC, Intel Xeon).", "r²SCAN+rVV10 force constants in VASP, 4 runs (98 to 102 atoms): 648 to 1,280 s each on 16 vCPUs (AMD EPYC, Intel Xeon).", "r²SCAN+rVV10 elastic constants in VASP, 6 runs (98 to 102 atoms): 966 to 1,428 s each on 16 vCPUs (AMD EPYC, Intel Xeon).", "HSE06 levels in VASP, 4 runs (98 to 102 atoms): 157 to 485 s each on 16 vCPUs (AMD EPYC, Intel Xeon).", "r²SCAN optical spectrum in VASP, 4 runs (98 to 102 atoms): 543 to 829 s each on 16 vCPUs (Intel Xeon)."]}